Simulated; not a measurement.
{"formula": "HfTiNi2Ge4", "space_group": "P4mm", "property": "plasma frequency and Fermi velocity", "method": {"name": "r²SCAN", "program": "The DFT code and BoltzTraP2 26.3.1", "known_error": "In our tests on 28 metals, its plasma frequencies missed the measured ones by 13% in the median and were mostly too high, most of all in the magnets Fe and FeSn, at 1.7 and 2.6 times the measured."}, "notes": ["BoltzTraP2 interpolated the bands from 2717 irreducible k-points. The sums over the Fermi surface are at 300 K, without spin–orbit coupling. The plasma frequency is Drude's, unscreened. All electrons are taken to have one mean free path λ, which isn't calculated. Correlations that make electrons heavier are left out.", "These are the figures of the magnetic order that is given, and can change much with that order."], "caution": "The crystal's structure or ground state is in some doubt; see the notes after the results.", "structure": {"cell": {"a": 3.724, "c": 8.735}, "sites": [["Hf", "1a", 0, 0, 0], ["Ti", "1b", 0.5, 0.5, 0.4828], ["Ni", "2c", 0.5, 0, 0.7333], ["Ge", "1a", 0, 0, 0.5637], ["Ge", "1b", 0.5, 0.5, 0.9018], ["Ge", "2c", 0.5, 0, 0.2493]], "relaxed_in": "r²SCAN", "starting_structure": "a calculated one from the Open Quantum Materials Database"}, "values": {"plasma_frequency_eV": 3.76, "rms_fermi_velocity_1e5_m_per_s": 3.78, "resistivity_times_mean_free_path_1e-16_ohm_m2": 14.4, "lowest_plasma_frequency_eV": 3.33, "highest_plasma_frequency_eV": 3.96, "resistivity_times_mean_free_path_along_best_axis_1e-16_ohm_m2": 12.9, "resistivity_times_mean_free_path_along_worst_axis_1e-16_ohm_m2": 18.8, "spin_polarisation_of_current_percent": 15}, "ground_state": {"method": "r²SCAN", "program": "dft", "energy_above_hull_meV_per_atom": 109, "magnetic_order": "ferromagnetic", "kind_of_order_is_decided_in_this_method": false}, "notes_on_the_results": {"notes": ["The plasma frequency is 3.96 eV in the ab plane and 3.33 along c, with a root mean square of 3.76.", "The resistivity times λ is 12.9 × 10⁻¹⁶ Ω m² in the ab plane and 18.8 along c, with a harmonic mean of 14.4.", "The mean plasma frequency is 2.86 eV for the majority spin and 2.45 eV for the minority spin, which add in squares. In these sums the two spins have 0.33 and 0.25 states per eV and atom, with root-mean-square velocities of 3.81 and 3.73 × 10⁵ m/s. With one relaxation time, the current's spin polarisation is 15%, in favour of the majority spin.", "The remaining notes are on the crystal's structure and ground state.", "The magnetic order is undecided, since the lowest states are too close to rank with confidence. DFT often gives a metal weak moments that the real one lacks, so this one's may not be real."]}, "run_times": {"this_property": ["r²SCAN single point with band energies, 12 runs (8 atoms, 784 k-points, spin-polarised): from 22 s (bands at 72 k-points) to 53 s (bands at 906 k-points) on 16 vCPUs (AMD EPYC), summing to 7.9 min.", "BoltzTraP2, band interpolation and Boltzmann transport, 5 runs (8 atoms, 9 bands): from 6 s (72 irreducible k-points) to 76 s (2,717 irreducible k-points) on 4 vCPUs (AMD EPYC), summing to 2.0 min.", "Together these used 2.2 vCPU-hours."]}}